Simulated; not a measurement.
{"formula": "V5Cr", "space_group": "Cmmm", "property": "relaxed structure and formation energy", "method": {"name": "r²SCAN", "program": "dft", "known_error": "On magnetic metals in our tests, it missed measured formation enthalpies by 0.08 eV per atom and volumes by 2% on average. Its competing phases and elements may have used one too. Put on one zero, their energies agreed within 0.13 meV per atom in nine of ten, but about one magnetic run in fifty ended in another state."}, "notes": ["A learned potential took the relaxation's first steps, and DFT finished it. No distortion of lower symmetry was looked for, except any that an order of spins or orbitals brings, so the crystal may be unstable against one.", "The hull is built from a list of measured and predicted phases of these elements, in the same method. Most of those were relaxed by a learned potential and then loosely by DFT, which in a few left the potential's cell as it was.", "In our tests the cohesive energies of 22 transition metals missed by 0.4 eV per atom on average, and a compound carries its elements' errors in proportion.", "The states at the Fermi level are averaged over about 0.1 eV.", "A label such as V1 counts that element's sites, in the structure's order.", "The formation energy is relative to bcc V and antiferromagnetic bcc Cr.", "Our list of phases has no other structure of this formula, so none was compared.", "r²SCAN puts the magnetic metals Cr, Fe and Co too low in energy beside many of their compounds, so one that has been made can seem unstable, most of all where that element is among its competing phases. In our tests, the formation energies of CoSb, Co₂P, Zr₂Co, HfCo₂, FeGe, FeSi and Cr₃Si lay about 0.1 to 0.2 eV per atom above measured ones, but those of Pt's alloys with Cr or Fe (CrPt₃, FePt, FePt₃ and Fe₃Pt) lay about as far below.", "r²SCAN can give a metal moments that are too large, or that the real one lacks, and can choose the wrong order."], "structure": {"cell": {"a": 4.146, "b": 12.751, "c": 2.958}, "sites": [["V", "2a", 0, 0, 0], ["V", "4i", 0, 0.3379, 0], ["V", "4j", 0, 0.1696, 0.5], ["Cr", "2c", 0.5, 0, 0.5]], "relaxed_in": "r²SCAN", "before_relaxation": {"source": "a calculated one from the Alexandria database", "space_group": "Cmmm", "cell": {"a": 4.203, "b": 12.61, "c": 2.968}, "sites": [["V", "2a", 0, 0, 0], ["V", "4i", 0, 0.3388, 0], ["V", "4j", 0, 0.1681, 0.5], ["Cr", "2c", 0.5, 0, 0.5]]}}, "values": {"formation_energy_eV_per_atom": 0.016, "energy_above_hull_meV_per_atom": 16, "cohesive_energy_eV_per_atom": 4.46, "band_gap_eV": 0.0, "states_at_fermi_level_per_eV_per_atom": 1.26, "unenhanced_sommerfeld_coefficient_mJ_per_K2_per_mol_of_atoms": 2.96, "density_g_per_cm3": 6.51, "volume_Å3_per_atom": 13.03, "magnetic_order": "ferrimagnetic", "kind_of_order_is_decided_in_this_method": true, "net_moment_μB_per_formula_unit": 1.22, "dimensions_of_bonding": 3, "is_polar": false, "nearest_neighbours_Å": {"V–Cr": 2.54, "V–V": 2.55}, "neighbours": {"V1": "4 Cr at 2.55 Å and 10 V (4 at 2.62, 4 at 2.93 and 2 at 2.96 Å)", "V2": "2 Cr at 2.54 Å and 12 V (6 at 2.55 to 2.61 and 6 at 2.93 to 3.05 Å)", "V3": "12 V at 2.55 to 2.96 Å and 2 Cr at 3.00 Å", "Cr": "12 V (4 at 2.54, 4 at 2.55 and 4 at 3.00 Å) and 2 Cr at 2.96 Å"}, "lowest_mixture_of_other_formulas": [{"formula": "V", "share_of_atoms": 0.833}, {"formula": "Cr", "share_of_atoms": 0.167}], "energy_above_that_mixture_meV_per_atom": 16}, "notes_on_the_results": {"notes": ["The relaxed crystal is itself among the listed phases, one from Alexandria."]}, "run_times": {"relaxation_and_ground_state": ["The learned potential PET-OMat, first guess at the structure, which DFT may not use (6 atoms): 10 s on 4 vCPUs (AMD EPYC).", "r²SCAN single point, 25 runs (6 atoms, spin-polarised): from 28 s (120 k-points) to 3.0 min (486 k-points, light settings) on 4 vCPUs (AMD EPYC), summing to 32 min.", "r²SCAN single point, 4 runs (12 atoms, 280 k-points, spin-polarised, light settings): 22 to 42 s each on 16 vCPUs (AMD EPYC), summing to 2.0 min.", "r²SCAN relaxation, 2 runs (6 atoms, 486 k-points, 9 steps): 20 to 23 s each on 4 vCPUs (AMD EPYC).", "r²SCAN relaxation, 7 runs: from 12 s (6 atoms, 432 k-points, spin-polarised, 8 steps) to 83 s (12 atoms, 528 k-points, spin-polarised, 11 steps) on 16 vCPUs (AMD EPYC), summing to 3.4 min.", "r²SCAN single point, 17 runs (6 atoms): from 7 s (756 k-points, light settings) to 28 s (1,056 k-points, spin-polarised) on 4 vCPUs (AMD EPYC), summing to 4.9 min.", "r²SCAN single point, 17 runs (12 atoms, spin-polarised): from 8 s (280 k-points, light settings) to 25 s (378 k-points, light settings) on 16 vCPUs (AMD EPYC), summing to 5.0 min.", "r²SCAN single point with band energies (6 atoms, 1,056 k-points, bands at 432 k-points, spin-polarised): 15 s on 16 vCPUs (AMD EPYC).", "Together these used 5.3 vCPU-hours."]}}